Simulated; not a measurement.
{"formula": "MgBeO2", "space_group": "Pna2_1", "property": "orbital make-up of the electronic states", "method": {"name": "r²SCAN, with Löwdin's projections of the states", "program": "our DFT code", "known_error": "In our tests on 61 crystals, our DFT code and VASP agreed within 0.05 eV on a centre and 1 point on a share nine times in ten, but another choice of orbitals often changes a share by 10 to 60% of itself, and typically moves a centre by 0.1 eV, or by 0.3 for an early metal's d and 0.7 for a metal's p."}, "notes": ["Our DFT code projects the states on free atoms' orbitals, made orthogonal by Löwdin's method, and our own script averages over energy, so counts and shares are approximate.", "A shell's centre is the mean energy of the middle 80% of its filled states, over all its element's atoms, and its marks are the means around their 10% and 90% points. Its count includes its share of the bonds, so a formally empty shell has one too.", "What a shell has below the lowest energy that is counted, as in the 2s bands of N, O and F, is left out, so its count can be short.", "Energies are from the valence-band top, and states are counted down to −12 eV. A shell may have gaps between its marks, so its centre is a mean and needn't be a level. Weight in a distant band can pull a mark far out, and the centre too.", "The shares of the highest filled and the lowest empty state are means over any states that are degenerate with them. Those within 0.3 eV can differ, since a flatter band nearby can outweigh that state.", "The remaining notes are on the crystal's structure and ground state.", "The gap in r²SCAN is typically 20 to 30% too narrow, by our tests."], "caution": "Some of these results are doubtful; see the notes after them.", "structure": {"cell": {"a": 5.135, "b": 6.017, "c": 4.679}, "sites": [["Mg", "4a", 0.099, 0.1213, 0], ["Be", "4a", 0.0703, 0.6247, 0.0152], ["O", "4a", 0.0468, 0.5982, 0.3634], ["O", "4a", 0.1083, 0.1504, 0.4261]], "relaxed_in": "r²SCAN", "starting_structure": "a calculated one from the Alexandria database"}, "values": {"filled_shells": {"O 2p": {"electrons_per_atom": 5.2, "centre_eV": -1.9, "lower_mark_eV": -4.1, "upper_mark_eV": -0.4}}, "shares_within_0.3_eV_of_the_valence_band_top_percent": {"O 2p": 98, "the rest": 2}, "shares_within_0.3_eV_of_the_conduction_band_bottom_percent": {"O 2p": 5, "the rest": 95}, "shares_of_the_highest_filled_state_percent": {"O 2p": 98, "the rest": 2}, "shares_of_the_lowest_empty_state_percent": {"O 2p": 2, "the rest": 98}}, "ground_state": {"method": "r²SCAN", "program": "our DFT code", "energy_above_hull_meV_per_atom": 103, "magnetic_order": "none"}, "notes_on_the_results": {"notes": ["The rest of the states lies in shells that aren't named, such as most elements' outer s, or in no orbital, as between the atoms. At the conduction-band bottom it is so large that the named shells are a poor description. Most metals' empty p shells aren't projected on, so their neighbours' counts and shares take in part of that weight."]}, "run_times": {"this_property": ["Our DFT code, r²SCAN single point with density of states (16 atoms, 120 k-points, 1,188-point k-mesh for the density of states): 13 s on 16 vCPUs (AMD EPYC)."]}}